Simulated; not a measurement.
{"formula": "La2O3", "space_group": "P-3m1", "property": "relaxed structure and ground state", "method": {"name": "r²SCANh", "program": "dft", "in_general": "The crystal is relaxed with density functional theory in a plane-wave PAW code, using r²SCANh, a hybrid of r²SCAN with a tenth of exact exchange, with spin. DFT starts from a learned potential's guess (PET-MAD or PET-OMat) where that lies near the starting structure, and from the starting structure too where the guess goes far. A few collinear magnetic orders are tried wherever a moment survives, and the relaxation keeps the starting symmetry unless such an order lowers it. All this is at 0 K, for perfectly ordered crystals, without zero-point energy, spin–orbit coupling, a Hubbard U or long-range dispersion forces. Here r²SCAN relaxes each crystal first and searches its magnetic orders. r²SCANh then relaxes it again on a coarser k-mesh, and its energy is corrected to the usual mesh by the change that r²SCAN shows between the two. That leaves an error of about 2 meV per atom in an insulator, and up to 20 in a metal. Where both functionals give a crystal no moments and a gap of over 0.15 eV, and r²SCAN shows that the coarser mesh displaces its structure, that is corrected in the same way."}, "structure": {"cell": {"a": 3.929, "c": 6.123}, "sites": [["La", "2d", "1/3", "2/3", 0.2464], ["O", "1a", 0, 0, 0], ["O", "2d", "1/3", "2/3", 0.646]], "relaxed_in": "r²SCANh", "starting_structure": "a calculated one from the Materials Project", "before_relaxation": {"space_group": "P-3m1", "cell": {"a": 3.931, "c": 6.112}, "sites": [["La", "2d", "1/3", "2/3", 0.2462], ["O", "1a", 0, 0, 0], ["O", "2d", "1/3", "2/3", 0.6459]]}}, "values": {"volume_Å3_per_atom": 16.38, "density_g_per_cm3": 6.61, "formation_energy_eV_per_atom": -3.711, "band_gap_eV": 5.04, "least_direct_gap_eV": 5.16, "magnetic_order": "none"}, "notes_on_the_results": {"notes": ["Relaxed La₂O₃: space group P-3m1, 5 atoms in the primitive cell, 16.38 Å³ per atom, 6.61 g/cm³", "Neighbours: La has 7 O (3 at 2.36, 1 at 2.45 and 3 at 2.72 Å). O1 has 6 La at 2.72 Å. O2 has 4 La (3 at 2.36 and 1 at 2.45 Å). The shortest La–La distance is 3.77 Å.", "Formation energy: −3.711 eV per atom, from double hcp La (space group P6_3/mmc) and O₂ molecules.", "Magnetism: no moments.", "r²SCAN had relaxed the crystal to 16.43 Å³ per atom.", "Band gap (r²SCANh): 5.04 eV, indirect, from L to K. The least direct gap is 5.16 eV, at K. On this structure r²SCAN's gap is 4.22 eV, and its least direct gap is 4.34 eV."]}, "run_times": {"this_calculation": ["r²SCAN single point, 4 runs (5 atoms): from 3 s (48 k-points) to 9 s (450 k-points) on 4 vCPUs, summing to 22 s.", "r²SCAN relaxation (5 atoms, 144 k-points, 6 steps): 5 s on 4 vCPUs (Intel Xeon 6975P-C).", "r²SCANh relaxation (5 atoms, 48 k-points, 4 steps): 10 s on 16 vCPUs (Intel Xeon).", "r²SCAN single point with band energies, 4 runs (5 atoms, 144 k-points): from 3 s (bands at 21 k-points) to 9 s (bands at 33 k-points) on 4 vCPUs, summing to 22 s.", "r²SCANh single point with band energies (5 atoms, 75 k-points, bands at 5 k-points): 8 s on 16 vCPUs (AMD EPYC).", "Together these used 8.1 vCPU-minutes."]}}